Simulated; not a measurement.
{"formula": "Sr3GaP3", "space_group": "Pnma", "property": "Bader charges", "method": {"name": "r²SCAN+rVV10, with Bader's analysis of the density", "program": "our DFT code", "known_error": "In our tests on over 100 crystals, our DFT code's and VASP's mean charges of an element differed by 0.01 e in the median, and by about 0.3 e at most, in perchlorates, where our DFT code's match a calculation with all the electrons."}, "notes": ["Sites are numbered by element in the order of the structure's list, and are given only where an element's atoms differ by 0.05 e or more.", "A Bader charge is not an oxidation state: in a salt it's usually smaller, and in an alloy it also counts how the atoms share the space.", "Our own script averages the atoms' charges, and gives any maximum of the density on a bond between two like atoms of a non-metal or metalloid to those atoms."], "caution": "The crystal's structure or ground state is in some doubt; see the notes after the results.", "structure": {"cell": {"a": 12.736, "b": 4.252, "c": 13.449}, "sites": [["Sr", "4c", 0.0787, 0.25, 0.1055], ["Sr", "4c", 0.2776, 0.25, 0.2941], ["Sr", "4c", 0.3646, 0.25, -0.001], ["Ga", "4c", 0.0583, 0.25, 0.7044], ["P", "4c", 0.0391, 0.25, 0.3451], ["P", "4c", 0.0897, 0.25, 0.8808], ["P", "4c", 0.2317, 0.25, 0.6267]], "relaxed_in": "r²SCAN+rVV10", "starting_structure": "a guess, made by putting other elements into another crystal's structure, and relaxing or resizing it with learned potentials"}, "values": {"mean_charges_e": {"Sr": 1.42, "Ga": 0.66, "P": -1.64}, "charges_of_unlike_sites_e": {"P1": -1.54, "P2": -1.68, "P3": -1.69}, "mean_basin_volumes_Å3": {"Sr": 19.8, "Ga": 16.1, "P": 35.5}}, "ground_state": {"method": "r²SCAN+rVV10", "program": "our DFT code", "energy_above_hull_meV_per_atom": 24, "magnetic_order": "none"}, "notes_on_the_results": {"notes": ["The remaining notes are on the crystal's structure and ground state.", "The crystal lies 24 meV per atom above another structure of this formula, a measured one (COD 1540505) in space group Cmce.", "At its size, the gap in r²SCAN+rVV10 is typically 20 to 40% too narrow, by our tests, and can be under half the real one."]}, "run_times": {"this_property": ["Our DFT code, r²SCAN+rVV10 single point with Bader charges (28 atoms, 48 k-points): 24 s on 16 vCPUs (AMD EPYC)."]}}